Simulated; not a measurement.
{"formula": "TiV2", "space_group": "P6_3/mmc", "property": "magnetocrystalline anisotropy and orbital moments", "method": {"name": "r²SCAN with spin–orbit coupling, in the projected form, by second variation, summed by tetrahedra", "program": "dft", "known_error": "On 20 ferromagnetic metals in our tests, given their measured structures and orders, it had the measured easy direction for 16 and the anisotropy constant within a factor of two for 10, but another order can reverse its sign. r²SCAN has no unique form for spins that can tilt. On 60 random magnets with small cells, in the DFT code but with smearing, older PAW data and coarser k-meshes, the spin–orbit part in its multicollinear form, which we trust less, differed from the projected form's by a median of 21%, and had the other sign for 6. In the projected form, second variation came within 10% of self-consistent runs for 56 of the 58 of those that had both."}, "notes": ["The anisotropy is for 0 K, and includes the dipolar energy. We haven't tested the orbital moments against measurements.", "An element's sites are numbered as they come in the structure.", "The remaining notes are on the crystal's structure and ground state.", "r²SCAN can give a metal moments that are too large, or that the real one lacks, and can choose the wrong order."], "caution": "The crystal's structure or ground state is in some doubt; see the notes after the results.", "structure": {"cell": {"a": 5.122, "c": 7.87}, "sites": [["Ti", "4f", "1/3", "2/3", 0.0638], ["V", "2a", 0, 0, 0], ["V", "6h", 0.8279, 0.6558, 0.25]], "relaxed_in": "r²SCAN", "starting_structure": "a calculated one from the Open Quantum Materials Database"}, "values": {"anisotropy_constant_MJ_per_m3": -0.022, "anisotropy_energy_meV_per_magnetic_atom": -0.012, "easy_plane_at_right_angles_to": "c", "direction_is_clear_of_the_k_point_error": true, "field_that_turns_it_out_of_the_plane_T": 0.24, "spin_magnetisation_T": 0.23, "orbital_moments_μB": {"spins along c": {"Ti": -0.008, "V1": -0.012, "V2": -0.005}, "spins along a": {"Ti": -0.006, "V1": -0.014, "V2": -0.005}}}, "ground_state": {"method": "r²SCAN", "program": "dft", "energy_above_hull_meV_per_atom": 95, "magnetic_order": "ferromagnetic"}, "notes_on_the_results": {"notes": ["Spin–orbit coupling is added to the collinear state by second variation. In r²SCAN the spin moments within atomic spheres are Ti 0.40, V1 1.04, V2 −0.23 μB. The magnetic atoms are taken to be those of V1.", "The spins lie in the plane at right angles to c. Along c they cost 0.0124 meV per magnetic atom more, so K = −0.0222 MJ/m³, to within about 0.0014 from the k-points and how they are summed.", "In meV per magnetic atom, the energy along a less that along c is made of +0.0031 from spin–orbit coupling in second variation with smearing, +0.0006 from removing the smearing and −0.0161 from the dipolar fields between the atoms (without a sample's shape). Half the change in each element's spin–orbit energy is Ti +0.0035, V −0.0002. That splits what two elements cause together equally between them, and would add up to the first part if second order were exact.", "Orbital moments are means over a site's atoms, projected on orthogonalised (Löwdin) atomic orbitals, in second variation, and positive where parallel to the atom's spin.", "As a magnet it has no easy axis, and so no magnetic hardness.", "The dipolar part is summed over the spin density of the run without spin–orbit coupling. It leaves out each atom's field on itself, taking an atom to be all the points that lie nearest to it. With touching spheres as the atoms, it would be −0.0195 meV per magnetic atom, in place of −0.0161.", "In its projected form, r²SCAN sees the spin density only along the direction that is being tested, so a tilt of the spins away from that direction has no exchange field.", "The finest k-mesh has 2,560 points. The directions' energies are summed on it by tetrahedra, which have no smearing but converge more slowly with the k-mesh. The density, the spin and orbital moments and the elements' shares have a Gaussian smearing of 0.1 eV. The PAW data and the cutoff, of 429 eV, are the defaults of the DFT code.", "The remaining notes are on the crystal's structure and ground state.", "The crystal lies 95 meV per atom above another structure of this formula, one from Alexandria in space group I4/mmm."]}, "run_times": {"this_property": ["r²SCAN single point (12 atoms, 320 k-points, spin-polarised): 45 s on 4 vCPUs (Intel Xeon).", "NumPy and SciPy, dipolar sum over the spin density: 10 s on 4 vCPUs (Intel Xeon).", "r²SCAN single point with force-theorem magnetic anisotropy, continued from the converged state (12 atoms, 320 k-points, 2,560-point k-mesh for the non-self-consistent bands, spin-polarised): 6.2 min on 4 vCPUs (Intel Xeon).", "Together these used 29 vCPU-minutes."]}}